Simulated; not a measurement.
{"formula": "NbNi3Pd2", "space_group": "Cmmm", "property": "electric field gradients and quadrupole couplings", "method": {"name": "r²SCAN", "program": "our DFT code", "known_error": "In our tests on 74 crystals, 83 quadrupole couplings of various elements lay typically 10% from the measured ones, and within 25% four times in five, though small ones can be far off."}, "notes": ["The gradients are for atoms at rest. Vzz is the tensor's principal value of largest size. A coupling is the size of eQVzz/h, for the isotope's tabulated quadrupole moment Q (Stone, IAEA, INDC(NDS)-0833, 2021). A site's number counts its element's sites in the structure's order.", "The gradient at Pd is what is left of large parts that cancel. In our repeats of gradients over 0.3 × 10²¹ V/m² that passed our other checks, our DFT code's and VASP's sizes differed by over a quarter at 3 of 36 sites of Pd and 12 of 55 of Pt."], "caution": "Some of these results are doubtful; see the notes after them.", "values": {"sites": {"Nb": {"Vzz_1e21_V_per_m2": -0.9, "asymmetry": 0.62, "Vzz_axis": "along b", "isotope": "93Nb", "quadrupole_coupling_size_MHz": 6.96, "highest_NQR_line_MHz": 1.12}, "Ni1": {"Vzz_1e21_V_per_m2": -5.25, "asymmetry": 0.31, "isotope": "61Ni", "quadrupole_coupling_size_MHz": 20.6, "highest_NQR_line_MHz": 10.4}, "Ni2": {"Vzz_1e21_V_per_m2": 2.47, "asymmetry": 0.87, "isotope": "61Ni", "quadrupole_coupling_size_MHz": 9.69, "highest_NQR_line_MHz": 5.43}, "Pd": {"Vzz_1e21_V_per_m2": -5.0, "asymmetry": 0.09, "isotope": "105Pd", "quadrupole_coupling_size_MHz": 79.7, "highest_NQR_line_MHz": 23.9}}}, "structure": {"cell": {"a": 3.806, "b": 11.273, "c": 3.65}, "sites": [["Nb", "2a", 0, 0, 0], ["Ni", "2c", 0.5, 0, 0.5], ["Ni", "4j", 0, 0.1633, 0.5], ["Pd", "4i", 0, 0.3365, 0]], "relaxed_in": "r²SCAN", "starting_structure": "a calculated one from the Alexandria database"}, "ground_state": {"method": "r²SCAN", "program": "our DFT code", "energy_above_hull_meV_per_atom": 111, "magnetic_order": "none"}, "notes_on_the_results": {"notes": ["By Löwdin's projections, Nb's d orbitals hold 4.27 electrons, and dxy + dx²−y² − (dxz + dyz)/2 − dz² is −0.05, with z along the axis of Vzz. These counts move charge from anions to cations, so they compare only between sites with like neighbours, and to about 0.03 electron. A positive imbalance makes Vzz more positive, but uneven p orbitals, which aren't counted, often outweigh it.", "The gradient at Ni1 and Ni2 is less sure than the known error says. In our repeats of gradients over 0.3 × 10²¹ V/m² that passed our other checks, our DFT code's and VASP's sizes differed by over a quarter at 17 of 48 sites of Ni and 12 of 44 of Ir, against 4% of all others.", "At Ni1, Ni2 and Pd, a coarser mesh of k-points may change the gradient by up to a quarter, or by 0.04 × 10²¹ V/m² where it is small.", "Where the asymmetry is near 1, Vzz's sign and axis say little."]}, "run_times": {"this_property": ["Our DFT code, r²SCAN single point with electric field gradients (6 atoms, 4,800 k-points): 41 s on 16 vCPUs (Intel Xeon).", "Our DFT code, r²SCAN single point with electric field gradients (6 atoms, 2,304 k-points): 92 s on 4 vCPUs (Intel Xeon).", "Our DFT code, r²SCAN single point (6 atoms, 1,080 k-points): 76 s on 4 vCPUs (Intel Xeon).", "Together these used 22 vCPU-minutes."]}}